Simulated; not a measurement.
{"formula": "C4H6BF4LiO2", "space_group": "P2_12_12_1", "property": "spin–orbit splittings at the band edges", "method": {"name": "r²SCAN with spin–orbit coupling", "program": "dft", "known_error": "In our tests on 11 semiconductors with no atom heavier than tellurium, r²SCAN's split-off energies were typically 5% under the measured ones (in Carrier and Wei, arXiv:cond-mat/0403409), while its gaps are usually too narrow, and its spin splittings have had only one test against measurement (Sakano et al., arXiv:1205.3005)."}, "notes": ["The bands, and so the gap, were made self-consistent with spin–orbit coupling, with no atom moved.", "Coordinates of k are in the reciprocal axes of the conventional cell.", "The remaining notes are on the crystal's structure and ground state.", "The gap in r²SCAN+rVV10 is typically 20 to 30% too narrow, by our tests."], "structure": {"cell": {"a": 4.941, "b": 9.708, "c": 14.284}, "sites": [["Li", "4a", 0.0743, 0.0991, 0.0636], ["H", "4a", 0.1, 0.4896, 0.0781], ["H", "4a", 0.1111, 0.3255, 0.275], ["H", "4a", 0.1755, 0.9063, 0.8953], ["H", "4a", 0.1793, 0.6634, 0.8745], ["H", "4a", 0.236, 0.5516, 0.1861], ["H", "4a", 0.2348, 0.0844, 0.2758], ["B", "4a", 0.0778, 0.251, 0.8704], ["C", "4a", 0.0992, 0.8078, 0.0978], ["C", "4a", 0.104, 0.5756, 0.127], ["C", "4a", 0.1483, 0.2824, 0.3444], ["C", "4a", 0.1763, 0.1258, 0.3437], ["O", "4a", 0.1891, 0.9174, 0.0699], ["O", "4a", 0.2282, 0.6912, 0.0779], ["F", "4a", 0.1338, 0.1527, 0.9405], ["F", "4a", 0.1526, 0.2025, 0.7841], ["F", "4a", 0.202, 0.7796, 0.6276], ["F", "4a", 0.2789, 0.6271, 0.3926]], "relaxed_in": "r²SCAN+rVV10", "starting_structure": "a measured one from the Crystallography Open Database"}, "values": {"r²SCAN_gap_without_the_coupling_eV": 6.12, "r²SCAN_gap_with_the_coupling_eV": 6.12, "valence_top_at": "near k = (0.25, 0, 0)", "conduction_bottom_at": "near k = (0.4, 0, 0)", "valence_spin_splitting_meV": 1, "conduction_spin_splitting_meV": 1}, "ground_state": {"method": "r²SCAN+rVV10", "program": "dft", "energy_above_hull_meV_per_atom": 111, "magnetic_order": "none"}, "notes_on_the_results": {"notes": ["Without the coupling, neither edge is a threefold level that lies clear of the other bands, so no split-off energy is given.", "Spins at the valence edge: the band's two branches lie within 1 meV of each other. The edge is a valley away from the k-points at which time reversal makes them meet, so it has no linear coefficient.", "Spins at the conduction edge: the band's two branches lie within 1 meV of each other. The edge lies 0.133 Å⁻¹ from the zone-boundary point k = (0.5, 0, 0), where time reversal makes them meet, and 23 meV lower than the band there. That is more than the splitting, so the edge has been moved by something else, and no linear coefficient describes it.", "The remaining notes are on the crystal's structure and ground state.", "Its volume ends 7% smaller than in the measured structure from which it began. The calculation leaves out thermal and zero-point expansion."]}, "run_times": {"this_property": ["r²SCAN single point, 2 runs (72 atoms): 14 s (16 k-points) and 27 s (60 k-points) on 16 vCPUs (AMD EPYC).", "r²SCAN single point with band energies, 2 runs (72 atoms, 16 k-points): 33 s (bands at 38 k-points) and 34 s (bands at 33 k-points) on 16 vCPUs (AMD EPYC).", "r²SCAN+SOC single point with band energies (72 atoms, 16 k-points, with a search for the band edges over many further k-points): 4.4 min on 16 vCPUs (AMD EPYC).", "Together these used 99 vCPU-minutes."]}}